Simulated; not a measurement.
{"formula": "SrTiPt2Zn", "space_group": "I-4m2", "property": "relaxed structure and formation energy", "method": {"name": "r²SCAN", "program": "our DFT code", "known_error": "On alloys and other crystals with few anions or none in our tests, it missed measured formation enthalpies by 0.05 eV per atom and volumes by 1.5% on average. Its competing phases and elements may have used any of our builds. Put on one zero, their energies agreed within 0.13 meV per atom in nine of ten, but about one magnetic run in fifty ended in another state."}, "notes": ["A learned potential took the relaxation's first steps, and DFT finished it. No distortion of lower symmetry was looked for, except any that an order of spins or orbitals brings, so the crystal may be unstable against one.", "The values with spin–orbit coupling rest on a further run, with no atom moved. All the others leave it out. In our tests on six compounds, our DFT code and VASP differed by 0.01 eV per atom on average in the coupling's effect on the formation energy.", "The hull is built from a list of measured and predicted phases of these elements, in the same method. Most of those were relaxed by a learned potential and then loosely by DFT, which in a few left the potential's cell as it was.", "In our tests the cohesive energies of 22 transition metals missed by 0.4 eV per atom on average, and a compound carries its elements' errors in proportion.", "The states at the Fermi level are averaged over about 0.1 eV.", "Our list of phases has no other structure of this formula, so none was compared."], "values": {"formation_energy_eV_per_atom": -0.8, "energy_above_hull_meV_per_atom": 69, "cohesive_energy_eV_per_atom": 4.66, "band_gap_eV": 0.0, "states_at_fermi_level_per_eV_per_atom": 0.88, "unenhanced_sommerfeld_coefficient_mJ_per_K2_per_mol_of_atoms": 2.08, "density_g_per_cm3": 9.76, "volume_Å3_per_atom": 20.12, "magnetic_order": "none", "formation_energy_with_spin_orbit_eV_per_atom": -0.787, "band_gap_with_spin_orbit_eV": 0.0, "states_at_fermi_level_with_spin_orbit_per_eV_per_atom": 0.8, "dimensions_of_bonding": 3, "is_polar": false, "nearest_neighbours_Å": {"Pt–Zn": 2.59, "Ti–Pt": 2.59, "Sr–Pt": 3.25}, "neighbours": {"Sr": "8 Pt at 3.25 Å, 4 Ti at 3.56 Å and 4 Zn at 3.56 Å", "Ti": "4 Pt at 2.59 Å, 4 Zn at 2.95 Å and 4 Sr at 3.56 Å [distorted cuboctahedron]", "Pt": "2 Ti at 2.59 Å, 2 Zn at 2.59 Å, 1 Pt at 2.71 Å and 4 Sr at 3.25 Å", "Zn": "4 Pt at 2.59 Å, 4 Ti at 2.95 Å and 4 Sr at 3.56 Å [distorted cuboctahedron]"}, "lowest_mixture_of_other_formulas": [{"formula": "SrPtZn", "space_group": "P6_3/mmc", "share_of_atoms": 0.6, "formation_energy_eV_per_atom": -0.778, "structure_is_from": "Alexandria"}, {"formula": "TiPt", "space_group": "P2_1/m", "share_of_atoms": 0.4, "formation_energy_eV_per_atom": -1.005, "structure_is_by_analogy": true}], "energy_above_that_mixture_meV_per_atom": 69}, "structure": {"cell": {"a": 4.178, "c": 11.523}, "sites": [["Sr", "2a", 0, 0, 0], ["Ti", "2c", 0, 0.5, 0.25], ["Pt", "4e", 0, 0, 0.3822], ["Zn", "2d", 0, 0.5, 0.75]], "relaxed_in": "r²SCAN", "before_relaxation": {"source": "a calculated one from the Alexandria database", "space_group": "I-4m2", "cell": {"a": 4.192, "c": 11.687}, "sites": [["Sr", "2a", 0, 0, 0], ["Ti", "2c", 0, 0.5, 0.25], ["Pt", "4e", 0, 0, 0.3828], ["Zn", "2d", 0, 0.5, 0.75]]}}, "notes_on_the_results": {"notes": ["The formation energy is relative to fcc Sr (ferromagnetic in r²SCAN, unlike the real metal; the moments lower that metal by about 8 meV per Sr atom), ω-Ti (lower in r²SCAN than its usual form), fcc Pt and hcp Zn.", "No lower state came from starting with parallel or opposed spins."]}, "run_times": {"relaxation_and_ground_state": ["The learned potential PET-MAD, first guess at the structure, which DFT may not use (5 atoms): 14 s on 4 vCPUs (AMD EPYC).", "Our DFT code, r²SCAN single point, 12 runs: from 8 s (5 atoms, 288 k-points, spin-polarised, light settings) to 37 s (5 atoms, 864 k-points) on 4 vCPUs (Intel Xeon), summing to 4.8 min.", "Our DFT code, r²SCAN single point, 2 runs (10 atoms, 144 k-points, spin-polarised, light settings): 16 to 18 s each on 16 vCPUs (Intel Xeon).", "Our DFT code, r²SCAN relaxation (5 atoms, 400 k-points, 5 steps): 26 s on 4 vCPUs (Intel Xeon).", "Our DFT code, r²SCAN single point with band energies (5 atoms, 512 k-points, bands at 187 k-points): 30 s on 4 vCPUs (Intel Xeon).", "Our DFT code, r²SCAN single point with density of states (5 atoms, 243 k-points, 1,944-point k-mesh for the density of states): 34 s on 4 vCPUs (Intel Xeon).", "Our DFT code, r²SCAN+SOC single point with density of states (5 atoms, 243 k-points, 1,944-point k-mesh for the density of states): 19 s on 16 vCPUs (Intel Xeon).", "Together these used 40 vCPU-minutes."]}}